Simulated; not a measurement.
{"property": "binding energies and charge levels of a defect pair", "host": "α-Al₂O₃", "formula": "Al2O3", "space_group": "R-3c", "defect": "C on a site of O next to Si on a site of Al", "symbol": "C_O–Si_Al", "method": "The defects' values and the gaps are calculated by DFT, and not measured. The main ones are the hybrid HSE06's, with PBE0's and r²SCAN's beside them where those were obtained. The program is the DFT code, a plane-wave PAW code, at 420 eV, with one mean-value k-point in each supercell. In every functional the cell is held at r²SCAN's lattice, and the host's sites and the distances between them are r²SCAN's. At each charge r²SCAN relaxed many starts in the small cell (sites, bonds made or broken, spins and random moves), and the best of those in the main cell. HSE06 then relaxed the best few at the charges that might be stable, with further starts where a carrier might settle on one atom. PBE0, whose gap is wider, relaxed HSE06's lowest states again. Charged cells have Kumagai and Oba's correction (Phys. Rev. B 89, 195205), by our own code, with the static permittivity. Band edges are the perfect crystal's in the same functional, a hybrid's from a coarse mesh plus r²SCAN's change to a fine one, and they aren't shifted to the measured gap. As a check of the size, r²SCAN's lowest structures were relaxed again in the large cell. There is no spin–orbit coupling, dispersion term or vibrational energy. Each run's spin is collinear and fixed. Open shells with no net spin were tried only on dangling bonds in a covalent crystal, or where some moments had turned over by themselves. Holes on separate anions were mostly tried only with parallel spins, so their net spin is undecided.", "known_error": "Against 60 measured levels of pairs, most of them in Si and none a deep one in an oxide, this method's HSE06 missed by 0.09 eV on average and by at most 0.42, so close levels or spins may be in the wrong order, and 14 of the 60 came out metastable or at or beyond a band's edge. Against 18 measured binding energies HSE06 missed by 0.21 eV on average and by at most 0.74, nearly always binding too strongly. Other functionals' values weren't checked against measurements. Levels in wide-gap oxides and nitrides are probably less sure, since they move with the share of exact exchange. The large cell moved about 95% of r²SCAN's levels and bindings by 0.09 eV or less, though it tends to move a layered host's further. Searching 61 defects again, with three times the random moves, found a lower state in HSE06 for 5 of them, by 0.2 to 0.5 eV, and at 7 of 183 stable charges.", "definitions": "The two parts are nearest neighbours of their kinds of site, except where an atom has left its site and joins them, and an interstitial lies beside its partner or on an atom beside it. A binding energy is the separate parts' energy less the pair's, so it's positive where they attract. At a fixed charge the parts share it in the cheapest way that their counted states allow, which may leave a hole (h⁺) or an electron (e⁻) to the crystal. At a given Fermi level each has its own stable charge, and electrons come and go at that level. A neutral defect is the lowest of its neutral state and its charged ones with their carriers given to the crystal, at the band's edge or self-trapped. Each charge has the lowest sites, shape and spin that were found for it, so a level may join states on unlike sites. Levels are thermodynamic. Stable charges, structures and unlabelled values are HSE06's. A level at or just beyond an edge is of a localised state, and may lie inside the real gap, above all where HSE06's is too narrow. Another functional's values are for the same charges, from its own valence band, and may lie outside its own gap. They're left out where no such state was obtained in it, or its lowest isn't counted. A state isn't counted if a carrier has over 30% of its weight spread on the far half of the atoms, so shallow, hydrogen-like levels are missing, and such a donor or acceptor shows as charged across the gap. Nor is one in which the host breaks down at an extreme charge, by joining its anions with more holes than the parts bring or by further atoms leaving their sites, though most that have a milder charge's shape do count, as do most pairs with v_O at +2. Such states weren't searched in full. A state's energy is its cell's less the perfect cell's, with its electrons exchanged at the valence band's top and no reservoir for its atoms. Its nearest atoms are in Å from its middle. An atom's moment is the spin in its share of the cell, which can be a neighbour's dangling bond's. A small v is a vacancy.", "notes_with_values_in_HSE06_unless_they_name_another_method": ["Some of these results are doubtful; see the notes after them."], "band_gap_eV": {"HSE06": 8.11, "PBE0": 8.86, "r2SCAN": 7.14}, "binding_energies": {"at_fixed_charge": [{"reaction": "C_O(+6) + Si_Al(+1) → C_O–Si_Al(+7)", "doubt": "Undecided, since in HSE06 it would move by +0.7 eV with the rearranged states that aren't counted.", "binding_eV": {"HSE06": -2.02, "PBE0": -2.01, "r2SCAN": -2.01, "r2SCAN_in_the_large_cell": -1.91}}, {"reaction": "C_O(+4) + Si_Al(+1) → C_O–Si_Al(+5)", "doubt": "Undecided, since in HSE06 it would move by +0.9 eV with the rearranged states that aren't counted.", "binding_eV": {"HSE06": -0.88, "PBE0": -0.88, "r2SCAN": -1.12, "r2SCAN_in_the_large_cell": -1.04}}, {"reaction": "C_O(+2) + Si_Al(+1) → C_O–Si_Al(+3)", "binding_eV": {"HSE06": -0.14, "PBE0": -0.13, "r2SCAN": -0.14, "r2SCAN_in_the_large_cell": -0.14}}, {"reaction": "C_O(+1) + Si_Al(+1) → C_O–Si_Al(+2)", "binding_eV": {"HSE06": 0.45, "PBE0": 0.45, "r2SCAN": 0.46, "r2SCAN_in_the_large_cell": 0.45}}, {"reaction": "C_O(0) + Si_Al(+1) → C_O–Si_Al(+1)", "binding_eV": {"HSE06": 0.81, "PBE0": 0.81, "r2SCAN": 0.84, "r2SCAN_in_the_large_cell": 0.84}}, {"reaction": "C_O(-1) + Si_Al(+1) → C_O–Si_Al(0)", "binding_eV": {"HSE06": 1.47, "PBE0": 1.47, "r2SCAN": 1.52, "r2SCAN_in_the_large_cell": 1.52}}, {"reaction": "C_O(-2) + Si_Al(+1) → C_O–Si_Al(-1)", "binding_eV": {"HSE06": 2.08, "PBE0": 2.09, "r2SCAN": 2.22, "r2SCAN_in_the_large_cell": 2.2}}, {"reaction": "C_O(-2) + Si_Al(-1) → C_O–Si_Al(-3)", "binding_eV": {"HSE06": 1.06, "PBE0": 1.06, "r2SCAN": 1.17, "r2SCAN_in_the_large_cell": 1.16}}], "by_fermi_level_in_HSE06": [{"fermi_level": "the valence band's top", "reaction": "C_O(+6) + Si_Al(+1) → C_O–Si_Al(+7)", "doubt": "Undecided, since in HSE06 it would move by +0.7 eV with the rearranged states that aren't counted.", "binding_eV": {"HSE06": -2.02}}, {"fermi_level": "mid-gap", "reaction": "C_O(-1) + Si_Al(+1) → C_O–Si_Al(0)", "binding_eV": {"HSE06": 1.47}}, {"fermi_level": "the conduction band's bottom", "reaction": "C_O(-2) + Si_Al(-3) → C_O–Si_Al(-3) + 2 e⁻", "binding_eV": {"HSE06": 0.47}}], "between_neutral_defects_in_HSE06": {"binding_eV": {"HSE06": 5.37}, "with_their_carriers_in_the_crystal": []}}, "stable_charges_in_HSE06": [7, 5, 3, 2, 1, 0, -1, -3], "charge_transition_levels": [{"transition": "(+7/+5)", "above_valence_band_eV": {"HSE06": 0.55, "PBE0": 0.95, "r2SCAN": -0.35, "r2SCAN_in_the_large_cell": -0.33}, "below_conduction_band_in_HSE06_eV": 7.55}, {"transition": "(+5/+3)", "above_valence_band_eV": {"HSE06": 1.52, "PBE0": 1.9, "r2SCAN": 0.56, "r2SCAN_in_the_large_cell": 0.6}, "below_conduction_band_in_HSE06_eV": 6.59}, {"transition": "(+3/+2)", "above_valence_band_eV": {"HSE06": 2.25, "PBE0": 2.64, "r2SCAN": 1.25, "r2SCAN_in_the_large_cell": 1.26}, "below_conduction_band_in_HSE06_eV": 5.85}, {"transition": "(+2/+1)", "above_valence_band_eV": {"HSE06": 2.45, "PBE0": 2.83, "r2SCAN": 1.49, "r2SCAN_in_the_large_cell": 1.48}, "below_conduction_band_in_HSE06_eV": 5.65}, {"transition": "(+1/0)", "above_valence_band_eV": {"HSE06": 3.09, "PBE0": 3.47, "r2SCAN": 2.35, "r2SCAN_in_the_large_cell": 2.35}, "below_conduction_band_in_HSE06_eV": 5.02}, {"transition": "(0/-1)", "above_valence_band_eV": {"HSE06": 4.78, "PBE0": 5.16, "r2SCAN": 4.07, "r2SCAN_in_the_large_cell": 4.08}, "below_conduction_band_in_HSE06_eV": 3.33}, {"transition": "(-1/-3)", "above_valence_band_eV": {"HSE06": 7.56, "PBE0": 7.94, "r2SCAN": 6.81, "r2SCAN_in_the_large_cell": 6.81}, "below_conduction_band_in_HSE06_eV": 0.55}], "levels_of_metastable_charges_between": [{"transition": "(+7/+6)", "above_valence_band_eV": {"HSE06": 1.45, "r2SCAN": 0.37}, "below_conduction_band_in_HSE06_eV": 6.66}, {"transition": "(+5/+4)", "above_valence_band_eV": {"HSE06": 1.65, "r2SCAN": 0.51}, "below_conduction_band_in_HSE06_eV": 6.46}, {"transition": "(+4/+3)", "above_valence_band_eV": {"HSE06": 1.39, "r2SCAN": 0.6}, "below_conduction_band_in_HSE06_eV": 6.71}, {"transition": "(-1/-2)", "above_valence_band_eV": {"HSE06": 7.92, "r2SCAN": 7.07}, "below_conduction_band_in_HSE06_eV": 0.19}, {"transition": "(-2/-3)", "above_valence_band_eV": {"HSE06": 7.19, "r2SCAN": 6.55}, "below_conduction_band_in_HSE06_eV": 0.92}], "parts_alone": {"C_O": {"stable_charges_in_HSE06": [6, 4, 3, 2, 0, -1, -2], "charge_transition_levels": [{"transition": "(+6/+4)", "above_valence_band_eV": {"HSE06": 1.12, "PBE0": 1.51, "r2SCAN": 0.09, "r2SCAN_in_the_large_cell": 0.1}, "below_conduction_band_in_HSE06_eV": 6.98}, {"transition": "(+4/+3)", "above_valence_band_eV": {"HSE06": 1.47, "PBE0": 1.85, "r2SCAN": 0.57, "r2SCAN_in_the_large_cell": 0.58}, "below_conduction_band_in_HSE06_eV": 6.64}, {"transition": "(+3/+2)", "above_valence_band_eV": {"HSE06": 2.31, "PBE0": 2.7, "r2SCAN": 1.52, "r2SCAN_in_the_large_cell": 1.52}, "below_conduction_band_in_HSE06_eV": 5.8}, {"transition": "(+2/0)", "above_valence_band_eV": {"HSE06": 2.83, "PBE0": 3.21, "r2SCAN": 1.86, "r2SCAN_in_the_large_cell": 1.86}, "below_conduction_band_in_HSE06_eV": 5.28}, {"transition": "(0/-1)", "above_valence_band_eV": {"HSE06": 3.75, "PBE0": 4.14, "r2SCAN": 3.03, "r2SCAN_in_the_large_cell": 3.03}, "below_conduction_band_in_HSE06_eV": 4.35}, {"transition": "(-1/-2)", "above_valence_band_eV": {"HSE06": 5.39, "PBE0": 5.78, "r2SCAN": 4.77, "r2SCAN_in_the_large_cell": 4.76}, "below_conduction_band_in_HSE06_eV": 2.72}], "levels_of_metastable_charges_between": [{"transition": "(+6/+5)", "above_valence_band_eV": {"HSE06": 1.87, "r2SCAN": 0.78}, "below_conduction_band_in_HSE06_eV": 6.23}, {"transition": "(+5/+4)", "above_valence_band_eV": {"HSE06": 0.38, "r2SCAN": -0.59}, "below_conduction_band_in_HSE06_eV": 7.73}, {"transition": "(+2/+1)", "above_valence_band_eV": {"HSE06": 2.85, "PBE0": 3.23, "r2SCAN": 1.84, "r2SCAN_in_the_large_cell": 1.85}, "below_conduction_band_in_HSE06_eV": 5.26}, {"transition": "(+1/0)", "above_valence_band_eV": {"HSE06": 2.81, "PBE0": 3.19, "r2SCAN": 1.87, "r2SCAN_in_the_large_cell": 1.87}, "below_conduction_band_in_HSE06_eV": 5.3}]}, "Si_Al": {"stable_charges_in_HSE06": [1, -1, -2, -3], "charge_transition_levels": [{"transition": "(+1/-1)", "above_valence_band_eV": {"HSE06": 7.04, "PBE0": 7.43, "r2SCAN": 6.29, "r2SCAN_in_the_large_cell": 6.29}, "below_conduction_band_in_HSE06_eV": 1.06}, {"transition": "(-1/-2)", "above_valence_band_eV": {"HSE06": 7.74, "PBE0": 8.12, "r2SCAN": 6.89, "r2SCAN_in_the_large_cell": 6.83}, "below_conduction_band_in_HSE06_eV": 0.37}, {"transition": "(-2/-3)", "above_valence_band_eV": {"HSE06": 7.89, "PBE0": 8.27, "r2SCAN": 7.28, "r2SCAN_in_the_large_cell": 7.34}, "below_conduction_band_in_HSE06_eV": 0.22}], "levels_of_metastable_charges_between": [{"transition": "(+1/0)", "above_valence_band_eV": {"HSE06": 7.66, "r2SCAN": 6.78}, "below_conduction_band_in_HSE06_eV": 0.45}, {"transition": "(0/-1)", "above_valence_band_eV": {"HSE06": 6.43, "r2SCAN": 5.79}, "below_conduction_band_in_HSE06_eV": 1.68}]}}, "states": [{"method": "HSE06", "charge": 7, "stable_for_fermi_levels_eV": [0.0, 0.55], "net_spin_μB": 0, "structure": "One O lies between the sites, with 1 C at 1.35 Å, 2 Al at 1.75 to 2.25 Å and 2 O at 2.18 to 2.23 Å. One C lies between the sites, with 4 O at 1.35 to 1.40 Å. One Si lies on a 6-fold site of Al, with 5 O at 1.64 to 1.84 Å. A 4-fold site of O is empty, 1.91 Å from the O, 2.36 Å from the C and 2.18 Å from the Si. A 4-fold site of O is empty, 1.05 Å from the O, 2.05 Å from the C and 3.69 Å from the Si. The two empty sites are 2.87 Å apart. Of the host's other atoms, these have drawn apart: Al–O from 1.97 to 2.86 Å.", "energy_eV": {"HSE06": 213.441}, "of_which_Kumagai_Oba_correction_eV": 7.994, "nearest_atoms": ["O -0.37 0.55 0.29", "C 0.42 1.36 -0.46", "Si 0.23 -2.12 -0.89", "O 1.02 2.22 0.43", "O -0.37 2.00 -1.40", "O 1.47 0.78 -1.19", "O -0.43 -3.43 -1.63", "O 1.80 -1.75 -1.44", "O -0.54 -0.79 -1.71", "Al 0.30 0.91 1.86", "O -0.98 -1.89 0.45", "O 1.00 -3.08 0.48", "Al -2.09 -0.71 -0.45", "Al 2.89 -0.60 -0.38", "Al -2.21 2.26 -0.82", "Al 0.25 -2.07 2.01", "Al -2.18 2.32 2.02", "Al 0.27 0.62 -2.70", "O -3.42 2.12 0.55", "Al 0.26 3.80 -0.28", "O -1.34 3.36 0.53", "O -2.68 0.67 -1.58", "O 1.94 -1.97 2.60", "Al 2.81 2.32 -0.76"], "next_state_found": {"method": "HSE06", "higher_by_eV": {"HSE06": 0.28}, "net_spin_μB": 0, "structure": "One O lies between the sites, with 1 C at 1.35 Å, 2 Al at 1.75 to 2.23 Å and 2 O at 2.19 to 2.25 Å. One C lies between the sites, with 4 O at 1.35 to 1.41 Å. One Si lies on a 6-fold site of Al, with 5 O at 1.63 to 1.94 Å. A 4-fold site of O is empty, 1.83 Å from the O, 2.36 Å from the C and 4.64 Å from the Si. A 4-fold site of O is empty, 1.11 Å from the O, 2.04 Å from the C and 2.10 Å from the Si. The two empty sites are 2.87 Å apart. Of the host's other atoms, these have drawn apart: Al–O from 1.97 to 2.80 Å."}}, {"method": "HSE06", "charge": 6, "stable_for_fermi_levels_eV": null, "net_spin_μB": 1, "structure": "One C lies between the sites, with 3 O at 1.35 to 1.37 Å and 1 Al at 2.24 Å. One Si lies on a 6-fold site of Al, with 5 O at 1.65 to 1.83 Å. A 4-fold site of O is empty, 2.41 Å from the C and 2.16 Å from the Si. Those two atoms are 3.47 Å apart. Its largest moments, in μB, are 0.62 on C.", "energy_eV": {"HSE06": 214.888}, "of_which_Kumagai_Oba_correction_eV": 5.879}, {"method": "HSE06", "charge": 5, "stable_for_fermi_levels_eV": [0.55, 1.52], "net_spin_μB": 0, "structure": "One C lies between the sites, with 3 O at 1.36 to 1.42 Å and 1 Si at 1.81 Å. One Si lies 0.79 Å from a 6-fold site of Al, with 3 O at 1.60 to 1.66 Å and 1 C at 1.81 Å. A 4-fold site of O is empty, 2.54 Å from the C and 4.34 Å from the Si. Those two atoms are 1.81 Å apart. Of the host's other atoms, these have drawn apart: Al–O from 1.97 to 2.64 Å.", "energy_eV": {"HSE06": 214.546}, "of_which_Kumagai_Oba_correction_eV": 4.163, "nearest_atoms": ["C -0.08 0.24 -0.04", "Si -0.94 1.66 -0.74", "O 0.46 -0.73 -0.82", "O 0.87 0.84 0.83", "O -1.00 -0.44 0.81", "O 0.25 2.49 -1.41", "O -2.30 1.09 -1.42", "O -1.41 2.26 0.73", "Al -0.80 -2.00 -0.22", "Al 1.95 -0.30 1.87", "Al 1.82 -3.29 2.22", "Al 1.84 -3.29 -0.68", "O -2.23 3.54 -1.37", "O 1.01 -4.29 0.76", "O 3.10 -3.10 0.78", "Al -3.22 2.40 -0.02", "Al -0.61 0.94 2.31", "O 2.47 -1.70 2.91"], "next_state_found": {"method": "HSE06", "higher_by_eV": {"HSE06": 0.57}, "net_spin_μB": 0, "structure": "One C lies between the sites, with 2 O at 1.30 to 1.31 Å and 1 Al at 2.13 Å. One Si lies 0.36 Å from a 6-fold site of Al, with 5 O at 1.67 to 1.81 Å. A 4-fold site of O is empty, 1.43 Å from the C and 2.20 Å from the Si. Those two atoms are 2.66 Å apart. Of the host's other atoms, these have drawn apart: Al–O from 1.97 to 2.77 Å."}}, {"method": "HSE06", "charge": 4, "stable_for_fermi_levels_eV": null, "net_spin_μB": 1, "structure": "One C lies between the sites, with 2 O at 1.40 to 1.42 Å, 1 Si at 2.13 Å and 1 Al at 2.20 Å. One Si lies on a 6-fold site of Al, with 5 O at 1.75 to 1.87 Å and 1 C at 2.13 Å. A 4-fold site of O is empty, 1.19 Å from the C and 2.06 Å from the Si. Those two atoms are 2.13 Å apart. Of the host's other atoms, these have drawn apart: Al–O from 1.97 to 2.75 Å. Its largest moments, in μB, are 0.57 on C.", "energy_eV": {"HSE06": 216.193}, "of_which_Kumagai_Oba_correction_eV": 2.639}, {"method": "HSE06", "charge": 3, "stable_for_fermi_levels_eV": [1.52, 2.25], "net_spin_μB": 0, "structure": "One C lies between the sites, with 2 O at 1.48 to 1.53 Å, 1 Si at 1.77 Å and 1 Al at 2.05 Å. One Si lies 0.69 Å from a 6-fold site of Al, with 3 O at 1.61 to 1.67 Å and 1 C at 1.77 Å. A 4-fold site of O is empty, 1.41 Å from the C and 2.40 Å from the Si. Those two atoms are 1.77 Å apart.", "energy_eV": {"HSE06": 217.587}, "of_which_Kumagai_Oba_correction_eV": 1.542, "nearest_atoms": ["C 0.18 -0.28 0.62", "Si -0.61 1.18 0.01", "O 1.15 0.39 1.51", "O -0.88 -0.72 1.63", "O 0.54 2.09 -0.66", "O -2.01 0.77 -0.68", "O -1.10 1.90 1.44", "Al 2.23 -0.76 -1.55", "Al -0.25 -2.28 0.75", "Al -0.37 -2.25 -2.04", "O -1.68 -2.09 -0.61", "O 0.44 -3.34 -0.63", "O 1.32 -1.99 -2.71", "Al -2.89 2.06 0.71", "O -1.97 3.23 -0.64", "Al -0.28 0.53 3.01", "O 1.39 -2.34 1.60"], "next_state_found": {"method": "HSE06", "higher_by_eV": {"HSE06": 0.04}, "net_spin_μB": 0, "structure": "One C lies between the sites, with 2 O at 1.50 to 1.54 Å, 1 Si at 1.97 Å and 2 Al at 2.07 to 2.19 Å. One Si lies on a 6-fold site of Al, with 5 O at 1.76 to 1.94 Å and 1 C at 1.97 Å. Those two atoms are 1.97 Å apart. Of the host's other atoms, these have drawn apart: Al–O from 1.97 to 2.72 Å."}}, {"method": "HSE06", "charge": 2, "stable_for_fermi_levels_eV": [2.25, 2.45], "net_spin_μB": 1, "structure": "One C lies 0.55 Å from a 4-fold site of O, with 1 O at 1.52 Å, 1 Si at 1.88 Å and 2 Al at 2.07 to 2.09 Å. One Si lies on a 6-fold site of Al, with 5 O at 1.78 to 1.92 Å and 1 C at 1.88 Å. Those two atoms are 1.88 Å apart. Of the host's other atoms, these have drawn apart: Al–O from 1.97 to 2.86 Å. Its largest moments, in μB, are 0.68 on C.", "energy_eV": {"HSE06": 219.841}, "of_which_Kumagai_Oba_correction_eV": 0.666, "nearest_atoms": ["C 0.26 0.64 0.63", "Si -0.26 -0.64 -0.63", "O -0.66 0.70 1.84", "O 0.65 -1.92 0.19", "O -1.85 -0.70 0.16", "O -0.92 -1.77 -1.86", "O 1.19 -0.52 -1.80", "O -0.92 0.69 -1.85", "Al -0.04 2.44 1.61", "Al 2.26 0.85 1.19", "Al -0.26 2.28 -1.10", "O 1.55 -0.46 2.49", "O -1.63 2.26 0.22"], "next_state_found": {"method": "HSE06", "higher_by_eV": {"HSE06": 0.37}, "net_spin_μB": 1, "structure": "One C lies 0.93 Å from a 4-fold site of O, with 1 O at 1.51 Å, 1 Si at 1.79 Å and 2 Al at 2.11 to 2.23 Å. One Si lies 0.43 Å from a 6-fold site of Al, with 3 O at 1.64 to 1.70 Å and 1 C at 1.79 Å. Those two atoms are 1.79 Å apart. Its largest moments, in μB, are 0.67 on C."}}, {"method": "HSE06", "charge": 1, "stable_for_fermi_levels_eV": [2.45, 3.09], "net_spin_μB": 2, "structure": "One C lies on a 4-fold site of O, with 1 Si at 1.83 Å, 3 Al at 2.00 to 2.17 Å and 1 O at 2.58 Å. One Si lies on a 6-fold site of Al, with 5 O at 1.78 to 1.92 Å and 1 C at 1.83 Å. Those two atoms are 1.83 Å apart. Its largest moments, in μB, are 1.42 on C.", "energy_eV": {"HSE06": 222.292}, "of_which_Kumagai_Oba_correction_eV": 0.182, "nearest_atoms": ["C 0.38 0.69 0.47", "Si -0.38 -0.69 -0.47", "O -1.93 -0.73 0.39", "O 0.52 -1.96 0.38", "O -1.05 -1.84 -1.67", "O 1.08 -0.63 -1.70", "O -1.06 0.62 -1.71", "Al 2.15 0.80 1.39", "Al -0.28 2.19 1.84", "Al -0.36 2.19 -0.91", "O -1.75 2.14 0.45"], "next_state_found": {"method": "HSE06", "higher_by_eV": {"HSE06": 0.26}, "net_spin_μB": 0, "structure": "One C lies on a 4-fold site of O, with 1 Si at 1.84 Å, 3 Al at 1.98 to 2.16 Å and 1 O at 2.52 Å. One Si lies on a 6-fold site of Al, with 5 O at 1.77 to 1.96 Å and 1 C at 1.84 Å. Those two atoms are 1.84 Å apart."}}, {"method": "HSE06", "charge": 0, "stable_for_fermi_levels_eV": [3.09, 4.78], "net_spin_μB": 1, "structure": "One C lies on a 4-fold site of O, with 1 Si at 1.80 Å and 3 Al at 1.92 to 2.04 Å. One Si lies on a 6-fold site of Al, with 5 O at 1.79 to 1.99 Å and 1 C at 1.80 Å. Those two atoms are 1.80 Å apart. Its largest moments, in μB, are 0.73 on C.", "energy_eV": {"HSE06": 225.38}, "of_which_Kumagai_Oba_correction_eV": 0, "nearest_atoms": ["C -0.35 0.71 0.42", "Si 0.35 -0.71 -0.42", "O -0.50 -2.06 0.39", "O 1.96 -0.79 0.40", "O 1.07 -1.91 -1.66", "O -1.06 -0.71 -1.71", "Al -2.05 0.67 1.32", "O 1.12 0.54 -1.76", "Al 0.42 2.05 -0.84", "Al 0.30 2.10 1.76"], "next_state_found": {"method": "HSE06", "higher_by_eV": {"HSE06": 0.21}, "net_spin_μB": 1, "structure": "One Si lies on a 6-fold site of Al, with 5 O at 1.77 to 2.07 Å and 1 C at 1.84 Å. One C lies on a 4-fold site of O, with 1 Si at 1.84 Å and 3 Al at 1.90 to 2.01 Å. Those two atoms are 1.84 Å apart. Its largest moments, in μB, are 0.71 on C."}}, {"method": "HSE06", "charge": -1, "stable_for_fermi_levels_eV": [4.78, 7.56], "net_spin_μB": 0, "structure": "One C lies on a 4-fold site of O, with 1 Si at 1.73 Å and 3 Al at 1.86 to 1.93 Å. One Si lies on a 6-fold site of Al, with 1 C at 1.73 Å and 5 O at 1.80 to 2.05 Å. Those two atoms are 1.73 Å apart.", "energy_eV": {"HSE06": 230.156}, "of_which_Kumagai_Oba_correction_eV": 0.161, "nearest_atoms": ["C -0.34 0.70 0.37", "Si 0.34 -0.70 -0.37", "O -0.51 -2.12 0.34", "O 1.99 -0.87 0.35", "Al -2.01 0.64 1.18", "Al 0.35 1.96 -0.90", "Al 0.31 1.96 1.69", "O 1.06 -1.97 -1.71", "O -1.09 -0.78 -1.81", "O 1.13 0.49 -1.84"], "next_state_found": {"method": "HSE06", "higher_by_eV": {"HSE06": 0.11}, "net_spin_μB": 0, "structure": "One C lies on a 4-fold site of O, with 1 Si at 1.78 Å and 3 Al at 1.85 to 1.92 Å. One Si lies on a 6-fold site of Al, with 1 C at 1.78 Å and 5 O at 1.78 to 2.06 Å. Those two atoms are 1.78 Å apart."}}, {"method": "HSE06", "charge": -2, "stable_for_fermi_levels_eV": null, "net_spin_μB": 1, "structure": "One C lies on a 4-fold site of O, with 1 Si at 1.69 Å and 3 Al at 1.85 to 1.93 Å. One Si lies 0.37 Å from a 6-fold site of Al, with 1 C at 1.69 Å and 2 O at 1.80 to 1.81 Å. Those two atoms are 1.69 Å apart. Its largest moments, in μB, are 0.52 on Si and 0.11 on O.", "energy_eV": {"HSE06": 238.076}, "of_which_Kumagai_Oba_correction_eV": 0.651}, {"method": "HSE06", "charge": -3, "stable_for_fermi_levels_eV": [7.56, 8.11], "net_spin_μB": 0, "structure": "One C lies on a 4-fold site of O, with 1 Si at 1.71 Å and 3 Al at 1.88 to 1.96 Å. One Si lies between the sites, with 1 C at 1.71 Å, 2 O at 1.79 to 1.80 Å and 1 Al at 2.33 Å. A 6-fold site of Al is empty, 1.86 Å from the C and 1.33 Å from the Si. Those two atoms are 1.71 Å apart.", "energy_eV": {"HSE06": 245.266}, "of_which_Kumagai_Oba_correction_eV": 1.427, "nearest_atoms": ["C -0.50 0.98 0.10", "Si 0.23 -0.47 0.61", "O -0.65 -1.96 0.16", "O 1.97 -0.63 0.17", "Al -2.17 0.87 0.96", "Al 0.30 2.05 -1.24", "Al 0.20 2.25 1.41", "O 1.04 -1.85 -2.15", "O -1.29 -0.55 -2.22", "O 1.08 0.82 -2.24", "Al 0.27 -0.54 2.94", "Al 0.28 -0.51 -3.19", "O 1.32 1.07 2.40"], "next_state_found": {"method": "HSE06", "higher_by_eV": {"HSE06": 0.58}, "net_spin_μB": 0, "structure": "One C lies on a 4-fold site of O, with 1 Si at 1.70 Å and 3 Al at 1.85 to 1.94 Å. One Si lies 0.30 Å from a 6-fold site of Al, with 1 C at 1.70 Å, 2 O at 1.82 to 2.00 Å and 1 Al at 2.35 Å. Those two atoms are 1.70 Å apart. Of the host's other atoms, these have drawn apart: Al–O from 1.97 to 2.61 Å and Al–O from 1.86 to 2.52 Å."}}, {"method": "HSE06", "charge": -4, "stable_for_fermi_levels_eV": null, "net_spin_μB": 1, "structure": "One C lies on a 4-fold site of O, with 1 Si at 1.76 Å and 3 Al at 1.86 to 1.93 Å. One Si lies 0.93 Å from a 6-fold site of Al, with 1 C at 1.76 Å, 2 O at 1.94 to 1.97 Å and 1 Al at 2.36 Å. Those two atoms are 1.76 Å apart. Its largest moments, in μB, are 0.51 on Si.", "energy_eV": {"HSE06": 254.425}, "of_which_Kumagai_Oba_correction_eV": 2.492}], "search": {"charges_tried": [-5, -4, -3, -2, -1, 0, 1, 2, 3, 4, 5, 6, 7, 8], "r2SCAN_relaxations_in_the_small_cell": 832, "r2SCAN_relaxations_in_the_main_cell": 99, "HSE06_relaxations": 47}, "host_crystal": {"lattice": "relaxed in r²SCAN", "primitive_cell_Å": ["-4.7587 0.0000 0.0000", "2.3794 -4.1212 0.0000", "-2.3794 1.3737 4.3315"], "atoms_Å": ["Al -4.7587 0.0000 1.9243", "Al 0.0000 -2.7474 2.4072", "Al -2.3794 -1.3737 0.2415", "Al -2.3794 -1.3737 4.0901", "O -3.3008 0.0000 3.2487", "O -1.4579 -2.7474 1.0829", "O -3.1083 -2.8586 3.2487", "O -1.6504 0.1112 1.0829", "O -0.7289 -1.2626 3.2487", "O -4.0298 -1.4849 1.0829"], "static_permittivity_in_r2SCAN_xx_yy_zz": [9.3, 9.3, 11.3], "supercells": {"small": {"atoms": 80, "nearest_image_Å": 9.5}, "main": {"atoms": 190, "nearest_image_Å": 12.7, "matrix": [[-2, -3, -1], [0, 2, -1], [3, 0, -1]], "k_point": [0.23, -0.23, -0.25]}, "large": {"atoms": 380, "nearest_image_Å": 16.1}}}, "notes_on_the_results": {"notes_with_values_in_HSE06_unless_they_name_another_method": ["C_O–Si_Al(+7) has more of the host's atoms off their sites than at -1, so its further carriers may be held by the rearranged host as much as by the defect.", "C_O–Si_Al(+7) has a charge correction of 8.0 eV, so its energy is less sure.", "C_O–Si_Al(+7) fits a point charge poorly, so its correction may be off by 0.4 eV, by a rough estimate.", "C_O–Si_Al(+5) has rearranged so that its parts' sites are 3.56 Å apart, against 1.86 Å for the nearest such sites, so its binding and levels aren't those of a plain pair on nearest sites. One on neighbouring sites was 0.57 eV higher.", "C_O–Si_Al(+5) has a charge correction of 4.2 eV, so its energy is less sure.", "C_O–Si_Al(+5) fits a point charge poorly, so its correction may be off by 0.2 eV, by a rough estimate.", "C_O–Si_Al(+5) has a state in which atoms of the host have joined or left their sites, which isn't counted, whether the host or a guest holds the further holes. It would lie under the less positive charges for a Fermi level below 1.96 eV. The state that is given lies 0.89 eV above it.", "C_O–Si_Al(+7) has a state in which atoms of the host have joined or left their sites, which isn't counted, whether the host or a guest holds the further holes. It would lie under the less positive charges for a Fermi level below 0.90 eV. The state that is given lies 0.70 eV above it.", "C_O(+6) has a charge correction of 5.9 eV, so its energy is less sure.", "C_O(+6) fits a point charge poorly, so its correction may be off by 0.3 eV, by a rough estimate.", "C_O(+4) has a charge correction of 2.7 eV, so its energy is less sure.", "C_O(+5) has a state in which atoms of the host have joined or left their sites, which isn't counted, whether the host or a guest holds the further holes. It would lie under the less positive charges for a Fermi level below 1.64 eV.", "Si_Al(-2) has more electrons than such parts usually hold, near the conduction band, so some may be the host's own.", "Si_Al(-3) has more electrons than such parts usually hold, near the conduction band, so some may be the host's own."]}, "run_times": ["search of many r²SCAN relaxations, four at a time, in the small cell, 18 runs (80 atoms): 525 to 1,003 s each on 16 vCPUs (AMD EPYC).", "r²SCAN relaxation, in the main cell, 106 runs: 32 to 232 s each on 8 vCPUs (AMD EPYC, Intel Xeon).", "HSE06 band edges, in the primitive cell (10 atoms): 9 s on 32 vCPUs (AMD EPYC).", "r²SCAN band edges, in the primitive cell, 2 runs (10 atoms): 8 to 29 s each on 32 vCPUs (AMD EPYC).", "HSE06 relaxation, in the main cell, 48 runs: 5 to 17 s each on one H100.", "r²SCAN relaxation, in the large cell: 32 s on 32 vCPUs (AMD EPYC).", "r²SCAN relaxation, in the large cell, 8 runs: 5 to 9 s each on one H100.", "PBE0 relaxation, in the main cell, 9 runs: 5 to 7 s each on one H100.", "PBE0 band edges, in the primitive cell (10 atoms): 10 s on 32 vCPUs (AMD EPYC)."]}